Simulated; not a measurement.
{"formula": "CsTmCdTe3", "space_group": "Cmcm", "property": "relaxed structure and ground state", "method": {"name": "r²SCAN0", "program": "our DFT code", "in_general": "The crystal is relaxed with density functional theory in our DFT code, a plane-wave PAW code, using r²SCAN0, a hybrid of r²SCAN with a quarter of exact exchange, with spin. DFT starts from a learned potential's guess (PET-MAD or PET-OMat) where that lies near the starting structure, and from the starting structure too where the guess goes far. A few collinear magnetic orders are tried wherever a moment survives, and the relaxation keeps the starting symmetry unless such an order lowers it. All this is at 0 K, for perfectly ordered crystals, without zero-point energy, spin–orbit coupling, a Hubbard U or long-range dispersion forces. Here r²SCAN relaxes each crystal first and searches its magnetic orders. r²SCAN0 then relaxes it again on a coarser k-mesh, and its energy is corrected to the usual mesh by the change that r²SCAN shows between the two. In HSE06, where we tested it, that leaves an error of about 2 meV per atom in an insulator, and up to 20 in a metal. Where both functionals give a crystal no moments and a gap of over 0.15 eV, and r²SCAN shows that the coarser mesh displaces its structure, that is corrected in the same way.", "caveats": ["Tm's empty 4f level may really lie below the conduction band, and narrow the gap.", "Here k is in the reciprocal axes of the conventional cell. r²SCAN0 is meant for wide gaps. In our tests, those that it put under 5 eV were 0.8 eV too wide on average.", "Holding 4f in the core can leave false steps in formation energy against La and Lu, which keep it in the valence. We haven't measured them in r²SCAN0. A frozen 4f shell overstates the lanthanides' contraction. In our r²SCAN tests against measured cells, insulators' volumes were typically 2% too large with Pr or Nd and 1 to 2% too small with Dy to Tm, against 0.5% too large with Y, La or Lu.", "Spin–orbit coupling, which is left out, may narrow this gap. In our tests on 257 tellurides, pooled over methods from PBE and r²SCAN to hybrids and G₀W₀, it took 0.2 eV off the gap in the median, and up to 0.6.", "Our PAW files hold the 4f electrons of Tm in the core, as those of a trivalent ion, so its 4f moments and levels are left out unless a method treats that shell by name."]}, "notes": ["Tm is calculated as trivalent, with its 4f electrons held in the core, so their moment and levels are left out. Its PAW file is pslibrary's, regenerated by Quantum ESPRESSO 7.5's atomic code with an added f projector that was set by agreement with VASP."], "values": {"volume_Å3_per_atom": 37.49, "density_g_per_cm3": 5.88, "formation_energy_eV_per_atom": -1.395, "band_gap_eV": 3.16, "least_direct_gap_eV": 3.21, "magnetic_order_without_4f_moments": "none"}, "structure": {"cell": {"a": 4.481, "b": 17.085, "c": 11.752}, "sites": [["Cs", "4c", 0, 0.2512, 0.25], ["Tm", "4a", 0, 0, 0], ["Cd", "4c", 0, 0.5396, 0.25], ["Te", "4c", 0, 0.9373, 0.25], ["Te", "8f", 0, 0.3803, 0.5446]], "relaxed_in": "r²SCAN0", "starting_structure": "a measured one from the Crystallography Open Database", "before_relaxation": {"space_group": "Cmcm", "cell": {"a": 4.457, "b": 16.824, "c": 11.696}, "sites": [["Cs", "4c", 0, 0.2519, 0.25], ["Tm", "4a", 0, 0, 0], ["Cd", "4c", 0, 0.5409, 0.25], ["Te", "4c", 0, 0.9363, 0.25], ["Te", "8f", 0, 0.3774, 0.5439]]}}, "measured": ["Measured at an unlisted temperature: a = 4.457 Å, b = 16.824 Å and c = 11.696 Å (Liu et al., Inorganic Chemistry, 2008; COD 4304180). The relaxed volume is 2.6% larger. In the measured cell, the relaxed fractional coordinates put every atom within 0.05 Å of its measured place."], "notes_on_the_results": {"notes": ["Relaxed CsTmCdTe₃: space group Cmcm, 12 atoms in the primitive cell, 37.49 Å³ per atom, 5.88 g/cm³", "Neighbours: Cs has 8 Te (2 at 3.89, 4 at 3.99 and 2 at 4.11 Å). Tm has 6 Te (4 at 3.08 and 2 at 3.13 Å) [TmTe₆ octahedron, angles 86 to 94°]. Cd has 4 Te (2 at 2.78 and 2 at 2.84 Å) [CdTe₄ tetrahedron, angles 104 to 121°]. Te1 has 2 Cd at 2.84 Å (104° apart), 2 Tm at 3.13 Å and 2 Cs at 3.89 Å. Te2 has 1 Cd at 2.78 Å, 2 Tm at 3.08 Å and 3 Cs (2 at 3.99 and 1 at 4.11 Å). The shortest Tm–Cd distance is 3.76 Å.", "Formation energy: −1.395 eV per atom, from bcc Cs (space group Im-3m), hcp Tm (space group P6_3/mmc, with weak ferromagnetic 5d moments in r²SCAN0), hcp Cd (space group P6_3/mmc) and trigonal Te (space group P3_121).", "Holding 4f in the core can leave false steps in formation energy against La and Lu, which keep it in the valence. We haven't measured them in r²SCAN0. A frozen 4f shell overstates the lanthanides' contraction. In our r²SCAN tests against measured cells, insulators' volumes were typically 2% too large with Pr or Nd and 1 to 2% too small with Dy to Tm, against 0.5% too large with Y, La or Lu. Tm's empty 4f level may really lie below the conduction band, and narrow the gap.", "Magnetism: no moments. Tm's 4f moment is left out, since its 4f electrons are held in the core.", "r²SCAN had relaxed the crystal to 37.72 Å³ per atom.", "Band gap (r²SCAN0): 3.16 eV, indirect, from Γ to the zone-boundary point k = (0, 1, 0). The least direct gap is 3.21 eV, at Γ. Spin–orbit coupling, which is left out, may narrow this gap. In our tests on 257 tellurides, pooled over methods from PBE and r²SCAN to hybrids and G₀W₀, it took 0.2 eV off the gap in the median, and up to 0.6. On this structure r²SCAN's gap is 1.94 eV, and its least direct gap is 1.96 eV. Here k is in the reciprocal axes of the conventional cell. r²SCAN0 is meant for wide gaps. In our tests, those that it put under 5 eV were 0.8 eV too wide on average."]}, "run_times": {"this_calculation": ["Our DFT code, r²SCAN single point, 3 runs (12 atoms): from 9 s (20 k-points) to 23 s (24 k-points, spin-polarised) on 4 vCPUs, summing to 51 s.", "Our DFT code, r²SCAN relaxation, 2 runs (12 atoms): 16 s (120 k-points, 2 steps) and 30 s (24 k-points, 7 steps) on 4 vCPUs.", "Our DFT code, r²SCAN0 relaxation (12 atoms, 20 k-points, 4 steps): 8.3 min on 16 vCPUs (Intel Xeon).", "Our DFT code, r²SCAN single point with band energies (12 atoms, 24 k-points, bands at 48 k-points): 8 s on 16 vCPUs (AMD EPYC).", "Our DFT code, r²SCAN single point with band energies (12 atoms, 24 k-points, bands at 8 k-points): 12 s on 4 vCPUs (AMD EPYC).", "Our DFT code, r²SCAN0 single point with band energies (12 atoms, 24 k-points, bands at 1 k-point): 1.7 min on 16 vCPUs (AMD EPYC).", "Together these used 2.8 vCPU-hours."]}}